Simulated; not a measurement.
{"formula": "Rb2CmF6", "space_group": "P-62m", "property": "magnetic ground state among collinear orders", "method": {"name": "r²SCAN", "program": "dft", "known_error": "On compounds of Ce, Yb and the actinides in our tests, it told rightly whether a magnet has a net moment or is an antiferromagnet in 29 of 41, and gave moments to 30 of 43 that have no magnetic order."}, "notes": ["The moments are spins alone, and a site's is that within a sphere whose radius is about 0.4 of its atom's shortest bond.", "A label such as F1 counts that element's sites, in the structure's order.", "The values with spin–orbit coupling rest on a further run, with no atom moved and the spins started along c. All the others leave it out.", "Nearly all the compounds of Cm from which the hull is built are copies of like elements' compounds, so a missing competing phase is likelier than usual.", "A partly filled 5f shell has several states in r²SCAN, and a calculation can end in one that is up to 0.1 eV per atom above the lowest, with another gap and another ranking of the magnetic orders.", "The moments on curium are the spins alone, without the orbital moment, which opposes the spin and is usually as large or larger. The real moments on curium, and their order, may be quite different, or they may vanish.", "r²SCAN puts the filled 5f levels of curium too high and the empty ones too low, so the real gap may be much wider than r²SCAN's, as it was by 1.5 to 2 eV in our tests of three dioxides.", "The ground state's two gaps alone don't show whether spin–orbit coupling has inverted the bands.", "With spin–orbit coupling a gap in r²SCAN is usually too narrow, unless the bands are inverted, so it needn't be nearer the real one than the gap without."], "caution": "Some of these results are doubtful; see the notes after them.", "structure": {"cell": {"a": 6.809, "c": 3.683}, "sites": [["Rb", "2c", "1/3", "2/3", 0], ["Cm", "1b", 0, 0, 0.5], ["F", "3f", 0.2172, 0, 0], ["F", "3g", 0.6736, 0, 0.5]], "relaxed_in": "r²SCAN", "starting_structure": "a guess, made by putting other elements into another crystal's structure, with its cell estimated from like compounds, by learned potentials and a fit to DFT's volumes"}, "values": {"magnetic_order": "ferromagnetic", "kind_of_order_is_decided_in_this_method": false, "net_moment_μB_per_formula_unit": 6.0, "magnetisation_T": 0.47, "site_moments_μB": {"Cm": 5.62, "F1": [0.01, -0.07], "F2": [0.02, -0.04]}, "with_spin_orbit": {"sizes_of_spin_moments_μB": {"Cm": 5.37}, "net_spin_moment_μB_per_formula_unit": 5.8}, "without_it_on_the_same_k_points": {"sizes_of_spin_moments_μB": {"Cm": 5.62}, "net_spin_moment_μB_per_formula_unit": 6.0}, "list_of_orders_from_another_structure_or_filling": [{"order": "parallel spins", "energy_meV_per_magnetic_atom": 0}, {"order": "spins opposed in none of the Cm–Cm pairs at 3.68 Å and half at 6.78 Å", "energy_meV_per_magnetic_atom": 0.5}, {"order": "spins opposed in none of the Cm–Cm pairs at 3.68 Å and all at 6.78 Å", "energy_meV_per_magnetic_atom": 0.8}, {"order": "spins opposed in all of the Cm–Cm pairs at 3.68 Å and half at 6.78 Å", "energy_meV_per_magnetic_atom": 19.7}]}, "ground_state": {"method": "r²SCAN", "program": "dft", "energy_above_hull_meV_per_atom": 31}, "notes_on_the_results": {"notes": ["By their coarse meshes of k-points, the list's energies can be several meV off.", "The runs in the list of orders had another structure, spin state or filling of the orbitals than the ground state, so their energies don't measure the coupling of its spins.", "The crystal lies 31 meV per atom above another structure of this formula, one built by analogy with a form of Rb₂TbF₆, in space group C2/c.", "The magnetic order is undecided, since the lowest states are too close to rank with confidence. One of them has opposed spins and no net moment, and the values are for another.", "This is the lowest state found from 15 collinear starts. The list's distances and energies, per Cm, are from rougher runs with fewer k-points, on one structure close to the final one. With the two compared states relaxed and with the full k-points, the best other state lies 0.4 meV per Cm higher. The list leaves out further states, from +19.9 up.", "Parallel spins gain 51 meV per Cm on leaving the crystal's symmetry, under which the electrons share a degenerate level's orbitals equally. That comes from filling some of those orbitals rather than others, together with the distortion, and mostly from the filling if the atoms hardly move.", "Spin–orbit coupling, which the search of orders leaves out, splits an f shell's levels by itself, so the real crystal may gain nothing by distorting.", "A distortion to a lower symmetry strains the crystal by up to 0.8% and shifts atoms by up to 0.05 Å, which is averaged out in the structure that is given. Before that averaging, Cm has 9 F at 2.21 to 2.37 Å."]}}